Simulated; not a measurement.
{"formula": "Mn3SnO8", "space_group": "R-3m", "property": "magnetocrystalline anisotropy and orbital moments", "method": {"name": "r²SCAN with spin–orbit coupling, in the projected form, by second variation, without the spins' canting", "program": "dft", "known_error": "On insulators with first-row d³ or high-spin d⁵ ions in our tests, it missed the measured anisotropy by up to 0.35 meV per magnetic atom. On eight of those in the DFT code, second variation missed by up to 0.13 meV, which was half of that crystal's measured value, and gave the wrong sign for one with a tiny anisotropy. r²SCAN has no unique form for spins that can tilt. On 60 random magnets with small cells, in the DFT code but with older PAW data and coarser k-meshes, the spin–orbit part in its multicollinear form, which we trust less, differed from the projected form's by a median of 21%, and had the other sign for 6."}, "notes": ["Spin–orbit coupling is added to the collinear state by second variation. In r²SCAN the spin moments within atomic spheres are Mn ±2.57 μB. This calculation leaves out the U, so its moments and gap differ from the ground state's. Without spin–orbit coupling, and on a rough k-mesh, the gap is about 2.0 eV.", "The anisotropy is for 0 K, and includes the dipolar energy. We haven't tested the orbital moments against measurements.", "An element's sites are numbered as they come in the structure.", "The remaining notes are on the crystal's structure and ground state.", "In our tests on oxides, the gap in r²SCAN with a U missed measured ones by 0.5 eV on average, and was about as often too wide as too narrow.", "r²SCAN+U can choose the wrong magnetic order, or give one to a crystal that really has none."], "caution": "Some of these results are doubtful; see the notes after them.", "structure": {"cell": {"a": 5.705, "c": 15.181}, "sites": [["Mn", "9d", 0.5, 0, 0.5], ["Sn", "3a", 0, 0, 0], ["O", "6c", 0, 0, 0.2305], ["O", "18h", 0.1519, 0.8481, 0.0953]], "relaxed_in": "r²SCAN+U (U = 1.7 eV on Mn)", "starting_structure": "a calculated one from the Alexandria database"}, "values": {"anisotropy_constant_MJ_per_m3": -0.27, "anisotropy_energy_meV_per_magnetic_atom": -0.081, "easy_plane_at_right_angles_to": "c", "direction_is_clear_of_the_known_error": false, "orbital_moments_μB": {"spins along c": {"Mn": -0.013, "O1": 0.003, "O2": 0.002}, "spins along a": {"Mn": -0.013, "O1": 0.003, "O2": 0.002}}}, "ground_state": {"method": "r²SCAN+U", "program": "dft", "energy_above_hull_meV_per_atom": 143, "magnetic_order": "antiferromagnetic"}, "notes_on_the_results": {"notes": ["In the calculated order, spins are parallel out to 4.94 Å, and opposed in all of the Mn–Mn pairs at 5.32 Å and in none at 5.70 Å. The real crystal's pattern can be another.", "The spins come out lying in the plane at right angles to c. Along c they cost 0.081 meV per magnetic atom more, so K = −0.273 MJ/m³. In our tests on insulators semilocal functionals have missed by as much as this K, so which direction is easiest is in some doubt.", "In meV per magnetic atom, the energy along a less that along c is made of +0.035 from spin–orbit coupling in second variation and −0.116 from the dipolar fields between the atoms (without a sample's shape). Half the change in each element's spin–orbit energy is Mn +0.042, Sn −0.006, O −0.001. That splits what two elements cause together equally between them, and would add up to the first part if second order were exact.", "Orbital moments are means over a site's atoms, projected on orthogonalised (Löwdin) atomic orbitals, in second variation, and positive where parallel to the atom's spin.", "The dipolar part is summed over the spin density of the run without spin–orbit coupling. It leaves out each atom's field on itself, taking an atom to be all the points that lie nearest to it. With touching spheres as the atoms, it would be −0.113 meV per magnetic atom, in place of −0.116.", "In its projected form, r²SCAN sees the spin density only along the direction that is being tested, so a tilt of the spins away from that direction has no exchange field. Symmetry lets the spins cant when they lie along some of these directions. The projected form leaves out the energy of that canting, which can exceed the whole anisotropy, and reverse its sign. Second variation in the multicollinear form, which includes canting but can also give an ion a false anisotropy, above all one of spin ½, would make the whole energy along a less that along c −0.078 meV per magnetic atom, in place of −0.081.", "The finest k-mesh has 256 points, with a smearing of 0.05 eV. The directions are compared by their free energies at that smearing. The PAW data and the cutoff, of 594 eV, are the defaults of the DFT code.", "The remaining notes are on the crystal's structure and ground state.", "Another structure of this formula, one from the Materials Project in space group P6_3mc, lies 78 meV per atom below the crystal."]}, "run_times": {"this_property": ["r²SCAN single point (24 atoms, 32 k-points, spin-polarised): 12 s on 4 vCPUs (Intel Xeon).", "NumPy and SciPy, dipolar sum over the spin density: 10 s on 4 vCPUs (Intel Xeon).", "r²SCAN single point with force-theorem magnetic anisotropy, continued from the converged state, 3 runs (24 atoms, 32 k-points, spin-polarised): from 45 s to 2.8 min (256-point k-mesh for the non-self-consistent bands) on 4 vCPUs (Intel Xeon), summing to 5.5 min.", "Together these used 23 vCPU-minutes."]}}